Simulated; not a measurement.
{"formula": "HfZrAuZn", "space_group": "Amm2", "property": "relaxed structure and formation energy", "method": {"name": "r²SCAN", "program": "our DFT code", "known_error": "On alloys and other crystals with few anions or none in our tests, it missed measured formation enthalpies by 0.05 eV per atom and volumes by 1.5% on average. Its competing phases and elements may have used any of our builds. Put on one zero, their energies agreed within 0.13 meV per atom in nine of ten, but about one magnetic run in fifty ended in another state."}, "notes": ["A learned potential took the relaxation's first steps, and DFT finished it. No distortion of lower symmetry was looked for, except any that an order of spins or orbitals brings, so the crystal may be unstable against one.", "The values with spin–orbit coupling rest on a further run, with no atom moved. All the others leave it out. In our tests on six compounds, our DFT code and VASP differed by 0.01 eV per atom on average in the coupling's effect on the formation energy.", "The hull is built from a list of measured and predicted phases of these elements, in the same method. Most of those were relaxed by a learned potential and then loosely by DFT, which in a few left the potential's cell as it was.", "In our tests the cohesive energies of 22 transition metals missed by 0.4 eV per atom on average, and a compound carries its elements' errors in proportion.", "The states at the Fermi level are averaged over about 0.1 eV.", "The formation energy is relative to hcp Hf, ω-Zr (lower in r²SCAN than its usual form), fcc Au and hcp Zn.", "Our list of phases has no other structure of this formula, so none was compared."], "values": {"formation_energy_eV_per_atom": -0.392, "energy_above_hull_meV_per_atom": 71, "cohesive_energy_eV_per_atom": 4.63, "band_gap_eV": 0.0, "states_at_fermi_level_per_eV_per_atom": 0.83, "unenhanced_sommerfeld_coefficient_mJ_per_K2_per_mol_of_atoms": 1.96, "density_g_per_cm3": 11.49, "volume_Å3_per_atom": 19.23, "magnetic_order": "none", "formation_energy_with_spin_orbit_eV_per_atom": -0.42, "band_gap_with_spin_orbit_eV": 0.0, "states_at_fermi_level_with_spin_orbit_per_eV_per_atom": 0.83, "dimensions_of_bonding": 3, "is_polar": true, "nearest_neighbours_Å": {"Au–Zn": 2.64, "Hf–Zn": 2.84, "Zr–Zn": 2.84}, "neighbours": {"Hf": "3 Zn (1 at 2.84 and 2 at 3.08 Å), 4 Au at 2.87 Å, 4 Zr at 3.33 Å and 2 Hf at 3.37 Å", "Zr": "4 Zn at 2.84 Å, 3 Au (1 at 2.92 and 2 at 3.01 Å), 4 Hf at 3.33 Å and 2 Zr at 3.37 Å", "Au": "2 Zn at 2.64 Å, 4 Hf at 2.87 Å, 3 Zr (1 at 2.92 and 2 at 3.01 Å) and 2 Au at 3.37 Å", "Zn": "2 Au at 2.64 Å, 3 Hf (1 at 2.84 and 2 at 3.08 Å) and 4 Zr at 2.84 Å"}, "shortest_distances_of_other_pairs_Å": {"Zn–Zn": 3.37}, "lowest_mixture_of_other_formulas": [{"formula": "Hf2Au", "space_group": "I4/mmm", "share_of_atoms": 0.375, "formation_energy_eV_per_atom": -0.461, "structure_is_from": "the Materials Project"}, {"formula": "ZrZn2", "space_group": "Fd-3m", "share_of_atoms": 0.375, "formation_energy_eV_per_atom": -0.374, "structure_is_from": "the Materials Project"}, {"formula": "ZrAu", "space_group": "P4/nmm", "share_of_atoms": 0.25, "formation_energy_eV_per_atom": -0.599, "structure_is_by_analogy": true}], "energy_above_that_mixture_meV_per_atom": 71}, "structure": {"cell": {"a": 4.214, "b": 3.371, "c": 10.828}, "sites": [["Hf", "2a", 0, 0, 0], ["Zr", "2b", 0.5, 0, 0.3204], ["Au", "2b", 0.5, 0, 0.5905], ["Zn", "2a", 0, 0, 0.7381]], "relaxed_in": "r²SCAN", "before_relaxation": {"source": "a calculated one from the Alexandria database", "space_group": "Amm2", "cell": {"a": 4.249, "b": 3.343, "c": 11.002}, "sites": [["Hf", "2a", 0, 0, 0], ["Zr", "2b", 0.5, 0, 0.3259], ["Au", "2b", 0.5, 0, 0.5933], ["Zn", "2a", 0, 0, 0.7401]]}}, "notes_on_the_results": {"notes": ["No lower state came from starting with parallel or opposed spins. The first, coarse run had moments, which died in the relaxation."]}, "run_times": {"relaxation_and_ground_state": ["The learned potential PET-MAD, first guess at the structure, which DFT may not use (4 atoms): 11 s on 4 vCPUs (Intel Xeon).", "Our DFT code, r²SCAN single point, 10 runs: from 7 s (4 atoms, 480 k-points, light settings) to 38 s (8 atoms, 240 k-points, spin-polarised, light settings) on 4 vCPUs (AMD EPYC), summing to 3.2 min.", "Our DFT code, r²SCAN single point (8 atoms, 270 k-points, spin-polarised, light settings): 18 s on 16 vCPUs (AMD EPYC).", "Our DFT code, r²SCAN relaxation, 3 runs (4 atoms): from 17 s (480 k-points, spin-polarised, 5 steps) to 36 s (3,000 k-points, 6 steps) on 16 vCPUs, summing to 72 s.", "Our DFT code, r²SCAN single point with band energies (4 atoms, 576 k-points, bands at 428 k-points): 22 s on 4 vCPUs (AMD EPYC).", "Our DFT code, r²SCAN single point with density of states (4 atoms, 1,944 k-points): 22 s on 4 vCPUs (AMD EPYC).", "Our DFT code, r²SCAN+SOC single point with density of states (4 atoms, 1,944 k-points): 41 s on 16 vCPUs (AMD EPYC).", "Together these used 52 vCPU-minutes."]}}